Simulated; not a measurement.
{"formula": "Sc4In2O", "space_group": "I4/mmm", "property": "Bader charges", "method": {"name": "r²SCAN, with Bader's analysis of the density", "program": "our DFT code", "known_error": "In our tests on over 100 crystals, our DFT code's and VASP's mean charges of an element differed by 0.01 e in the median, and by about 0.3 e at most, in perchlorates, where our DFT code's match a calculation with all the electrons."}, "notes": ["Sites are numbered by element in the order of the structure's list, and are given only where an element's atoms differ by 0.05 e or more.", "A Bader charge is not an oxidation state: in a salt it's usually smaller, and in an alloy it also counts how the atoms share the space.", "Our own script averages the atoms' charges, and gives any maximum of the density on a bond between two like atoms of a non-metal or metalloid to those atoms.", "Electrons between the atoms, as in an electride, count as an atom's unless the density has a maximum there."], "caution": "The crystal's structure or ground state is in some doubt; see the notes after the results.", "structure": {"cell": {"a": 4.329, "c": 15.281}, "sites": [["Sc", "4c", 0, 0.5, 0], ["Sc", "4e", 0, 0, 0.1609], ["In", "4e", 0, 0, 0.3588], ["O", "2a", 0, 0, 0]], "relaxed_in": "r²SCAN", "starting_structure": "a calculated one from the Alexandria database"}, "values": {"mean_charges_e": {"Sc": 1.46, "In": -2.15, "O": -1.55}, "charges_of_unlike_sites_e": {"Sc1": 1.43, "Sc2": 1.49}, "mean_basin_volumes_Å3": {"Sc": 12.7, "In": 39.9, "O": 12.4}}, "ground_state": {"method": "r²SCAN", "program": "our DFT code", "energy_above_hull_meV_per_atom": 54, "magnetic_order": "none"}, "notes_on_the_results": {"notes": ["The remaining notes are on the crystal's structure and ground state.", "The ground state's bands, in r²SCAN, touch or overlap only slightly, and that functional can close a real gap."]}, "run_times": {"this_property": ["Our DFT code, r²SCAN single point with Bader charges (7 atoms, 800 k-points): 18 s on 4 vCPUs (AMD EPYC)."]}}